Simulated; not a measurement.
{"formula": "V3S", "space_group": "P4_2/nbc", "property": "phonon spectrum", "method": {"name": "harmonic phonons by finite displacements in r²SCAN", "program": "The DFT code for the forces and phonopy 4.13 for the interpolation, with our own scripts for the force constants and sums", "known_error": "In our tests on crystals that r²SCAN makes metals without moments, the entropy at 298 K was typically 2% from the measured one and at worst 13% too low (13 crystals), the highest optical frequency at Γ, without any longitudinal shift, typically 4% and at worst 14% (14), and the zone's boundary wasn't tested."}, "notes": ["The force constants are from frozen waves at 9 distinct wavevectors, on a superlattice that is at least 18 Å across.", "The k-mesh stands for a supercell 37 Å across, and not the 48 or more that we aim at in a metal, to keep within our limits on one calculation's memory and time.", "The electrons are smeared by 0.15 eV, which weakens any anomaly that comes from the Fermi surface.", "The sums over the modes are given whether or not the crystal survives to each temperature, and leave out anharmonicity, thermal expansion and the electrons' part.", "The k-points can move a metal's low modes far: in our tests a denser mesh raised one by half in one metal, and made a large imaginary one real in another.", "An instability that the Fermi surface causes between the calculated wavevectors could be missed, as could a weak one to a uniform strain.", "The Debye temperature is that of a Debye spectrum with the same mean frequency, and can lie far from the usual one, which rests on the sound waves.", "The dispersion's lines are in the reciprocal axes of the conventional cell, and run from Γ up to the wave that doubles the primitive cell. A point with * is interpolated, which is least sure for the lowest branches, and can make a real mode imaginary. Only the lowest and the highest modes are listed, and … stands for the rest."], "structure": {"origin_choice": 2, "cell": {"a": 9.277, "c": 4.624}, "sites": [["V", "8h", 0.6026, 0.25, 0], ["V", "8j", 0.0471, 0.0471, 0.25], ["V", "8j", 0.6603, 0.6603, 0.25], ["S", "8i", 0.541, 0.25, 0.5]], "relaxed_in": "r²SCAN", "starting_structure": "a calculated one from the Materials Project"}, "values": {"has_imaginary_modes": false, "highest_frequency_cm-1": 459, "optical_frequencies_at_gamma_cm-1": [22, 130, 130, 133, 140, 147, 147, 157, 158, 158, 159, 162, 163, 164, 164, 175, 175, 181, 181, 183, 192, 192, 198, 198, 198, 201, 202, 204, 204, 221, 221, 222, 222, 229, 231, 231, 237, 237, 237, 246, 247, 248, 251, 251, 251, 252, 252, 252, 255, 259, 259, 262, 262, 262, 273, 274, 278, 278, 280, 281, 281, 282, 293, 293, 296, 298, 299, 316, 317, 318, 324, 330, 330, 333, 333, 367, 369, 391, 391, 419, 422, 422, 422, 428, 428, 435, 438, 438, 441, 446, 446, 448, 459], "frequencies_at_zone_boundary_cm-1": {"X": [61, 61, 84, 84, 104, 104, 121, 121, 142, 142, 144, 144, 158, 158, 160, 160, 162, 162, 172, 172, 188, 188, 192, 192, 196, 196, 200, 200, 208, 208, 213, 213, 218, 218, 218, 218, 227, 227, 231, 231, 231, 231, 245, 245, 247, 247, 248, 248, 250, 250, 255, 255, 266, 266, 268, 268, 273, 273, 274, 274, 282, 282, 288, 288, 288, 288, 291, 291, 303, 303, 310, 310, 316, 316, 333, 333, 336, 336, 368, 368, 390, 390, 416, 416, 424, 424, 432, 432, 434, 434, 439, 439, 446, 446, 454, 454], "M": [64, 64, 77, 77, 100, 100, 116, 116, 136, 136, 150, 150, 162, 162, 170, 170, 175, 175, 187, 187, 193, 193, 193, 193, 193, 193, 197, 197, 204, 204, 211, 211, 214, 214, 215, 215, 218, 218, 219, 219, 232, 232, 238, 238, 240, 240, 244, 244, 245, 245, 269, 269, 270, 270, 272, 272, 276, 276, 280, 280, 281, 281, 289, 289, 290, 290, 291, 291, 304, 304, 306, 306, 316, 316, 334, 334, 340, 340, 367, 367, 390, 390, 419, 419, 420, 420, 427, 427, 437, 437, 438, 438, 443, 443, 456, 456], "A": [106, 106, 145, 145, 154, 154, 154, 154, 161, 161, 168, 168, 168, 168, 170, 170, 170, 170, 176, 176, 177, 177, 177, 177, 187, 187, 206, 206, 206, 206, 218, 218, 219, 219, 231, 231, 234, 234, 235, 235, 235, 235, 239, 239, 243, 243, 243, 243, 243, 243, 254, 254, 254, 254, 257, 257, 257, 257, 264, 264, 273, 273, 273, 273, 293, 293, 294, 294, 294, 294, 294, 294, 333, 333, 345, 345, 345, 345, 350, 350, 402, 402, 409, 409, 409, 409, 415, 415, 433, 433, 438, 438, 438, 438, 440, 440], "R": [119, 119, 134, 134, 141, 141, 154, 154, 156, 156, 165, 165, 166, 166, 168, 168, 172, 172, 176, 176, 184, 184, 192, 192, 195, 195, 204, 204, 206, 206, 212, 212, 213, 213, 218, 218, 230, 230, 233, 233, 235, 235, 238, 238, 242, 242, 246, 246, 251, 251, 255, 255, 256, 256, 258, 258, 260, 260, 266, 266, 268, 268, 276, 276, 288, 288, 292, 292, 295, 295, 297, 297, 329, 329, 346, 346, 348, 348, 349, 349, 403, 403, 407, 407, 412, 412, 414, 414, 437, 437, 438, 438, 439, 439, 440, 440], "Z": [120, 120, 134, 134, 137, 137, 147, 147, 164, 164, 166, 166, 171, 171, 172, 172, 179, 179, 181, 181, 190, 190, 191, 191, 195, 195, 195, 195, 198, 198, 212, 212, 214, 214, 218, 218, 220, 220, 230, 230, 232, 232, 241, 241, 244, 244, 250, 250, 252, 252, 255, 255, 257, 257, 262, 262, 265, 265, 266, 266, 272, 272, 276, 276, 278, 278, 289, 289, 296, 296, 302, 302, 327, 327, 342, 342, 350, 350, 351, 351, 406, 406, 406, 406, 411, 411, 413, 413, 437, 437, 438, 438, 440, 440, 440, 440]}, "dispersion_cm-1": {"(ζ, 0, 0)": {"ζ = 0": [0, 0, 0, 22, 130, 130, 133, 140, 147, 147, 157, 158, 158, 159, 162, 163, 164, 164, 175, 175, 181, 181, 183, "…", 438, 438, 441, 446, 446, 448, 459], "ζ = 1/4*": [36, 43, 45, 64, 114, 120, 131, 135, 142, 143, 147, 151, 152, 162, 163, "…", 442, 443, 447, 451, 457], "ζ = 1/2": [61, 61, 84, 84, 104, 104, 121, 121, 142, 142, 144, 144, 158, 158, 160, 160, 162, 162, 172, 172, 188, 188, 192, 192, 196, 196, 200, 200, 208, 208, "…", 432, 432, 434, 434, 439, 439, 446, 446, 454, 454]}, "(ζ, ζ, 0)": {"ζ = 0": [0, 0, 0, 22, 130, 130, 133, 140, 147, 147, 157, 158, 158, 159, 162, 163, 164, 164, 175, 175, 181, 181, 183, "…", 438, 438, 441, 446, 446, 448, 459], "ζ = 1/4*": [43, 50, 54, 97, 106, 112, 115, 124, 137, 144, 145, 147, 154, 160, 164, "…", 442, 444, 445, 453, 457], "ζ = 1/2": [64, 64, 77, 77, 100, 100, 116, 116, 136, 136, 150, 150, 162, 162, 171, 171, 175, 175, 187, 187, 193, 193, 193, 193, 193, 193, 197, 197, 204, 204, "…", 427, 427, 437, 437, 438, 438, 443, 443, 456, 456]}, "(0, 0, ζ)": {"ζ = 0": [0, 0, 0, 22, 130, 130, 133, 140, 147, 147, 157, 158, 158, 159, 162, 163, 164, 164, 175, 175, 181, 181, 183, "…", 438, 438, 441, 446, 446, 448, 459], "ζ = 1/4": [72, 72, 87, 127, 127, 130, 145, 146, 150, 150, 160, 160, 162, 165, 170, 170, 172, 173, 177, 178, 178, "…", 440, 441, 443, 443, 443, 450], "ζ = 1/2": [120, 120, 134, 134, 137, 137, 147, 147, 164, 164, 166, 166, 171, 171, 172, 172, 179, 179, 181, 181, 190, 190, 191, 191, 195, 195, 195, 195, 198, 198, "…", 413, 413, 437, 437, 438, 438, 440, 440, 440, 440]}}, "density_of_states": {"bin_width_cm-1": 25, "percent_of_modes": [0, 0, 1, 1, 2, 5, 8, 10, 11, 11, 12, 11, 3, 5, 2, 1, 6, 9, 1]}, "mean_frequency_cm-1": 262, "mean_frequency_by_element_cm-1": {"V": 239, "S": 330}, "debye_temperature_of_the_mean_frequency_K": 502, "widest_gap_cm-1": 21, "branch_groups": [{"branches": 80, "range_cm-1": [0, 369], "kinetic_energy_percent": {"V": 84, "S": 16}}, {"branches": 16, "range_cm-1": [390, 459], "kinetic_energy_percent": {"S": 72, "V": 28}}], "zero_point_energy_meV_per_atom": 48.7, "vibrational_free_energy_meV_per_atom": {"50 K": 49, "100 K": 47, "200 K": 37, "298 K": 18, "600 K": -80, "1000 K": -269}, "vibrational_entropy_J_per_K_mol_atoms": {"50 K": 0.8, "100 K": 4.6, "200 K": 14.6, "298 K": 22.7, "600 K": 38.8, "1000 K": 51.3}, "isochoric_heat_capacity_J_per_K_mol_atoms": {"50 K": 2.3, "100 K": 9.7, "200 K": 18.5, "298 K": 21.6, "600 K": 24.0, "1000 K": 24.6}, "isochoric_specific_heat_at_298_K_J_per_g_K": 0.468, "mean_on_site_force_constant_N_per_m": {"V": 189, "S": 228}, "rms_displacement_along_one_axis_at_298_K_Å": {"V": 0.064, "S": 0.068}, "rms_displacement_along_one_axis_at_0_K_Å": {"V": 0.04, "S": 0.044}, "rms_displacement_by_axis_at_298_K_Å": {"V": {"c": 0.063, "perpendicular to c": 0.065}, "S": {"c": 0.063, "perpendicular to c": 0.07}}}, "ground_state": {"method": "r²SCAN", "program": "dft", "energy_above_hull_meV_per_atom": 32, "magnetic_order": "none"}, "notes_on_the_results": {"notes": ["The zone's boundary is listed only where a wave doubles the cell. The softest mode there has 82% of its kinetic energy on V and 18% on S, and moves the atoms mostly along c."]}, "run_times": {"this_property": ["r²SCAN single point, 87 runs: from 24 s (32 atoms, 128 k-points) to 18 min (128 atoms, 32 k-points) on 16 vCPUs, summing to 8.5 h.", "phonopy, phonon spectrum and thermal properties from given force constants (32 atoms): 3 s on 4 vCPUs (Intel Xeon).", "phonopy, phonon density of states from given force constants (32 atoms): 2 s on 4 vCPUs (Intel Xeon).", "phonopy, phonon dispersion from given force constants (32 atoms): 2 s on 4 vCPUs (Intel Xeon).", "Together these used 136 vCPU-hours."]}}